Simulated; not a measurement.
{"reaction": "InCl2(NHMe) → InCl2 + NHMe", "what": "Loss of NHMe from dichloro(methylamido)indium as a radical, in the gas", "ligands": {"NHMe": "methylamido"}, "about": "Each species is calculated as one uncharged molecule in vacuum, in its lowest form found, whatever its form in a real solid, liquid or vapour. Molecules are chosen to fill series, and some have never been made.", "series": ["Loss of NHMe from MCl2(NHMe) as a radical, in the gas", "Loss of X from InCl2X as a radical, in the gas", "Loss of NHMe from In(NHMe)Z2 as a radical, in the gas"], "method": {"program": "The DFT code, in Gaussian basis sets, with all electrons and scalar relativity (X2C).", "structures": "Shapes, conformers and spins were searched with the learned potential OrbMol-v2. The lowest few of each spin were then relaxed in PBE0-D3(BJ), which also gave the harmonic vibrations. That used x2c-TZVPPall on C and H, and the energies' basis on other atoms.", "energies": "Single points on those structures, each with a search for lower electronic states, in x2c-TZVPPall (quadruple zeta from K on) with added diffuse functions, and with no counterpoise correction. Open shells are unrestricted, and so is a singlet where that lowers it. Each species has the spin that is lowest in ωB97M-V, which is the main method. ωB97M(2) is a double hybrid.", "CCSD(T)": "On restricted Hartree–Fock orbitals, in x2c-TZVPPall, plus MP2's change on going to x2c-QZVPPall with added diffuse functions. Hf to Hg instead have cc-pwCVTZ-PP and cc-pwCVQZ-PP, with core potentials. The valence is correlated, with any shells just under it, and the rest is frozen. It isn't extrapolated to a complete basis.", "thermal_terms": "An ideal gas at 1 bar, of rigid rotors with PBE0-D3(BJ)'s unscaled harmonic vibrations. The entropy of modes under about 100 cm⁻¹ is damped by Grimme's formula. Only one conformer counts, so entropies and free energies of floppy molecules are rough. All the methods share these terms, and the spin–orbit shift.", "charges_and_bond_orders": "Intrinsic charges and spin populations come from the DFT code's own form of intrinsic atomic orbitals, and bond orders are Wiberg–Mayer indices in similar orbitals.", "spin_orbit_coupling": "Its shift is that of self-consistent two-component PBE0, in a triple-zeta basis with spin–orbit core potentials on heavy atoms. A light degenerate radical has its first-order lowering instead, and a free F, Cl or Br atom has its hydride's shift plus that lowering (an atom's from the DFT code's built-in PBE atom)."}, "check_against_measurements": "This reaction counts as unchecked, as the check had too few cases like it. On 36 measured main-group bond enthalpies (nearly all to H, halogens or alkyls, and none of them to Ga or In), ωB97M-V is off by a mean of 10 kJ/mol (3.1%), and passes the marks that were set beforehand.", "check_of_the_search": "Of 139 random reactions that were searched again, with 2.5 times the effort and other random starts, 0 of 263 species and 2 of 32 saddles came out over 4 kJ/mol lower. The largest fall in a barrier was 41 kJ/mol (13%). The reaction enthalpies moved by a mean of 0.1 kJ/mol (0.04%). That leaves out 1 whose repeat hadn't ended.", "products_less_reactants": {"enthalpy_at_298_K_kJ_per_mol": {"ωB97M-V": 256.5, "PBE0-D3(BJ)": 240.0, "r²SCAN-D4": 228.8, "ωB97M(2)": 263.6, "CCSD(T)": 260.2}, "agreement": "The 5 values agree on its sign. They span 35 kJ/mol, or 14% of ωB97M-V's.", "its_parts_kJ_per_mol": {"ωB97M-V electronic energy": 268.5, "spin–orbit shift": 0.1, "PBE0-D3(BJ) zero-point energy": -13.2, "heating to 298 K": 1.1}, "PBE0-D3(BJ)_entropy_at_298_K_J_per_mol_K": 168, "ωB97M-V_Gibbs_energy_at_1_bar_kJ_per_mol": {"298 K": 206, "500 K": 170, "700 K": 135}, "D3(BJ)_dispersion's_part_of_PBE0's_value_kJ_per_mol": 7.3}, "the_broken_bond_in_PBE0-D3(BJ)": {"ligand": "NHMe", "distances_Å": {"In–N": 1.987}, "bond_order": 0.96, "relaxed_force_constant_N_per_m": 258, "ligand's_intrinsic_charge_e": -0.3, "ligand's_Bader_charge_e": -0.46, "electronic_energy_to_part_the_unrelaxed_fragments_kJ_per_mol": 258, "their_relaxation_afterwards_kJ_per_mol": {"the rest": -2, "the ligand": -5}}, "ceilings_on_the_rate": {"method": "A rough ceiling, as no path was searched: the equilibrium constant, times the rate at which the two products would rejoin if every collision of hard spheres 5 Å across did so, and at most kT/h. A barrier to rejoining, a change of spin or the need to line up makes the real rate lower, perhaps by powers of ten. It's the forward rate alone, in the high-pressure limit, so a small molecule at a reactor's pressure can be far slower, and a surface far faster. The rates aren't checked against measurements, and an error of 10 kJ/mol changes one 8-fold at 300 °C. The methods share their entropies, whose error can be tenfold too, and isn't in the spread.", "200 °C": {"log10_of_the_rate_per_s": {"ωB97M-V": -9.5, "PBE0-D3(BJ)": -7.6, "r²SCAN-D4": -6.4, "ωB97M(2)": -10.2, "CCSD(T)": -9.9}, "spread_across_methods_in_powers_of_ten": 3.8, "in_ωB97M-V": {"set_by": "the products' parting", "ΔH_kJ_per_mol": 255, "log10_of_the_prefactor_of_exp(−ΔH/RT)_per_s": 18.7}}, "300 °C": {"log10_of_the_rate_per_s": {"ωB97M-V": -4.5, "PBE0-D3(BJ)": -3.0, "r²SCAN-D4": -2.0, "ωB97M(2)": -5.2, "CCSD(T)": -4.8}, "spread_across_methods_in_powers_of_ten": 3.2, "in_ωB97M-V": {"set_by": "the products' parting", "ΔH_kJ_per_mol": 254, "log10_of_the_prefactor_of_exp(−ΔH/RT)_per_s": 18.6}}, "400 °C": {"log10_of_the_rate_per_s": {"ωB97M-V": -1.0, "PBE0-D3(BJ)": 0.2, "r²SCAN-D4": 1.1, "ωB97M(2)": -1.6, "CCSD(T)": -1.3}, "spread_across_methods_in_powers_of_ten": 2.7, "in_ωB97M-V": {"set_by": "the products' parting", "ΔH_kJ_per_mol": 252, "log10_of_the_prefactor_of_exp(−ΔH/RT)_per_s": 18.6}}}, "species": [{"species": "InCl2(NHMe)", "name": "dichloro(methylamido)indium", "formula": "CH4Cl2InN", "spin": "singlet", "starts_relaxed": {"by the learned potential": 24, "by DFT, until clearly higher": 1}, "in_PBE0-D3(BJ)": {"bonds_to_the_centre": [{"ligand": "Cl", "count": 2, "distances_Å": {"In–Cl": 2.308}, "bond_order": 0.91, "relaxed_force_constant_N_per_m": 216, "ligand's_intrinsic_charge_e": -0.37}, {"ligand": "NHMe", "count": 1, "distances_Å": {"In–N": 1.987}, "bond_order": 0.96, "relaxed_force_constant_N_per_m": 258, "ligand's_intrinsic_charge_e": -0.3}], "angles_degrees": {"Cl–In–Cl": [118], "Cl–In–N": [119, 122]}, "centre's_charge_e": {"intrinsic": 1.05, "Bader": 1.62}, "dipole_moment_D": 3.01, "highest_filled_level_eV": -7.2, "orbital_gap_eV": 5.13, "zero_point_energy_kJ_per_mol": 146.3, "entropy_at_298_K_J_per_mol_K": 388, "strongest_harmonic_infrared_bands_[cm⁻¹,km/mol]": [[381, 74], [410, 61], [596, 46], [1129, 101], [3011, 88]], "atoms_Å": "In 0.000 0.000 0.000; Cl -1.474 -0.676 1.643; Cl -0.345 2.054 -1.003; C 2.517 -0.755 -1.561; N 1.449 -1.179 -0.678; H 2.215 0.136 -2.114; H 2.739 -1.531 -2.301; H 3.446 -0.514 -1.034; H 1.672 -1.993 -0.129"}}, {"species": "InCl2", "name": "indium dichloride", "formula": "Cl2In", "spin": "doublet", "⟨S²⟩_in_ωB97M-V": 0.755, "starts_relaxed": {"by the learned potential": 8, "by DFT, until clearly higher": 3}, "in_PBE0-D3(BJ)": {"bonds_to_the_centre": [{"ligand": "Cl", "count": 2, "distances_Å": {"In–Cl": 2.352}, "bond_order": 0.95, "relaxed_force_constant_N_per_m": 178, "ligand's_intrinsic_charge_e": -0.36}], "angles_degrees": {"Cl–In–Cl": [119]}, "centre's_charge_e": {"intrinsic": 0.72, "Bader": 1.12}, "centre's_intrinsic_spin_population": 0.67, "dipole_moment_D": 2.57, "highest_filled_level_eV": -7.11, "orbital_gap_eV": 2.65, "zero_point_energy_kJ_per_mol": 4.5, "entropy_at_298_K_J_per_mol_K": 312, "strongest_harmonic_infrared_bands_[cm⁻¹,km/mol]": [[320, 19], [349, 82]], "atoms_Å": "In 0.000 0.000 0.000; Cl -2.211 -0.617 0.513; Cl 1.285 -1.389 -1.397"}}, {"species": "NHMe", "name": "methylaminyl radical", "formula": "CH4N", "smiles": "C[NH]", "spin": "doublet", "⟨S²⟩_in_ωB97M-V": 0.754}], "run_times": ["search over shapes, conformers and spins, with the learned potential OrbMol-v2, 3 runs (3 to 9 atoms): 12 to 34 s each on 4 vCPUs (AMD EPYC).", "PBE0-D3(BJ) relaxations and vibrations, in the DFT code, 3 runs (3 to 9 atoms): 23 to 218 s each on 4 vCPUs (AMD EPYC).", "single points in four functionals, with PBE0's charges and bond orders, in the DFT code, 3 runs (3 to 9 atoms): 20 to 135 s each on 4 vCPUs (AMD EPYC).", "PBE0 single points without and with spin–orbit coupling, in the DFT code, 3 runs (3 to 9 atoms): 8 to 23 s each on 4 vCPUs (AMD EPYC).", "CCSD(T) in a triple-zeta basis, and MP2 in a quadruple-zeta one, in the DFT code (9 atoms): 38 s on 16 vCPUs (AMD EPYC).", "CCSD(T) in a triple-zeta basis, and MP2 in a quadruple-zeta one, in the DFT code (3 atoms): 14 s on 8 vCPUs (AMD EPYC).", "CCSD(T) in a triple-zeta basis, and MP2 in a quadruple-zeta one, in the DFT code (6 atoms): 11 s on 4 vCPUs (AMD EPYC).", "PBE0-D3(BJ) single points of the two unrelaxed fragments, in the DFT code (3 atoms): 6 s on 4 vCPUs (AMD EPYC)."]}